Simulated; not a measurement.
{"formula": "ZrRh0.5Co0.5P", "space_group": "Pnma", "property": "random alloy", "of": {"alloy": "ZrRh1-xCoxP", "x": 0.5}, "method": {"name": "r²SCAN on a special quasirandom cell of 60 atoms, at 0 K and without the entropy of mixing", "program": "The DFT code, and icet 4.0 for the arrangement", "known_error": "We have no test on such alloys, and in our tests on eight alloys of two metals, the mixing energy missed the measured or fitted one by 17 meV per atom on average, and by 48 in Cu–Au."}, "notes": ["Neither end member was found to have moments, and the cell was calculated without spin.", "r²SCAN puts the magnetic metals Cr, Fe and Co too low in energy beside many of their compounds, so one that has been made can seem unstable, most of all where that element is among its competing phases. In our tests, the formation energies of CoSb, Co₂P, Zr₂Co, HfCo₂, FeGe, FeSi and Cr₃Si lay about 0.1 to 0.2 eV per atom above measured ones, but those of Pt's alloys with Cr or Fe (CrPt₃, FePt, FePt₃ and Fe₃Pt) lay about as far below."], "values": {"mixing_energy_meV_per_atom": 14.7, "interaction_parameter_eV_per_shared_site": 0.177, "formation_energy_eV_per_atom": -1.253, "density_g_per_cm3": 7.72, "volume_Å3_per_atom": 14.57, "volume_above_vegards_law_percent": 0.3}, "structure": {"cell": {"a": 6.418, "b": 3.749, "c": 7.264}, "sites": [["Zr", "4c", 0.0227, 0.25, 0.182], [{"Rh": 0.5, "Co": 0.5}, "4c", 0.1403, 0.25, 0.5618], ["P", "4c", 0.2684, 0.25, 0.882]], "relaxed_in": "r²SCAN", "starting_structure": "one between the relaxed ZrRhP and ZrCoP, both begun in the structure of ZrRhP, which is a calculated one from the Materials Project"}, "ground_state": {"method": "r²SCAN", "program": "dft", "energy_above_hull_meV_per_atom": 15}, "notes_on_the_results": {"notes": ["The mixing energy takes the end members on the cell's own k-points, and would be 14.8 meV per atom with them on their usual meshes. In our tests on small cells of metals, the k-points left errors of up to 4 meV per atom in the mixing energy.", "The structure is the supercell's average, in ZrRhP's symmetry, and the atoms lie up to 0.13 Å from its sites. A learned potential took the relaxation's first steps, and DFT finished it.", "The formation energy is relative to ω-Zr (lower in r²SCAN than its usual form), fcc Rh, ferromagnetic fcc Co (lower in r²SCAN than its usual form) and black P (measured enthalpies usually start from red P or else from white P, which lies higher)."]}, "run_times": {"this_property": ["r²SCAN single point, 4 runs (12 atoms): from 10 s (168 k-points, light settings) to 15 s (168 k-points, spin-polarised, light settings) on 4 vCPUs (AMD EPYC), summing to 51 s.", "r²SCAN single point (12 atoms, 500 k-points): 8 s on 16 vCPUs (AMD EPYC).", "r²SCAN relaxation (12 atoms, 224 k-points, 6 steps): 11 s on 16 vCPUs (AMD EPYC).", "r²SCAN single point with band energies, 2 runs (12 atoms, 270 k-points): 11 s (bands at 222 k-points) and 25 s (bands at 694 k-points) on 16 vCPUs (AMD EPYC).", "r²SCAN single point with band energies, 2 runs (12 atoms, 270 k-points): 15 s (bands at 39 k-points) and 15 s (bands at 17 k-points) on 4 vCPUs (AMD EPYC).", "The learned potential PET-OMat, first guess at the structure, which DFT may not use (12 atoms): 10 s on 4 vCPUs (AMD EPYC).", "r²SCAN single point, 9 runs (12 atoms): from 7 s (224 k-points, light settings) to 28 s (192 k-points, spin-polarised, light settings) on 4 vCPUs (AMD EPYC), summing to 2.5 min.", "r²SCAN single point, 6 runs: from 10 s (12 atoms, 192 k-points, spin-polarised, light settings) to 3.5 min (60 atoms, 120 k-points) on 16 vCPUs (AMD EPYC), summing to 5.4 min.", "r²SCAN relaxation, 2 runs: 10 s (12 atoms, 224 k-points, 5 steps) and 2.5 min (60 atoms, 48 k-points, 4 steps) on 16 vCPUs (AMD EPYC).", "r²SCAN single point with band energies, 2 runs (12 atoms, 270 k-points): 13 s (bands at 246 k-points) and 24 s (bands at 745 k-points) on 16 vCPUs (AMD EPYC).", "r²SCAN single point with band energies (12 atoms, 270 k-points, bands at 18 k-points): 17 s on 4 vCPUs (AMD EPYC).", "The learned potential PET-MAD, relaxations of the shaken end members, with the choice of their supercell, 2 runs: 31 s (60 atoms) and 45 s (120 atoms) on 4 vCPUs (AMD EPYC).", "HSE06 single point with band energies, 2 runs (12 atoms, 108 k-points, bands at 6 k-points): 33 to 36 s each on 16 vCPUs (AMD EPYC).", "icet and the learned potential PET-MAD, search for a special quasirandom structure, and its relaxation to start DFT from (60 atoms): 36 s on 4 vCPUs (AMD EPYC).", "Together these used 3.3 vCPU-hours.", "Its runs, timed or not, include those on its pure end members."]}}